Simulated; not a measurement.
{"formula": "HfS3", "space_group": "Cmcm", "property": "point defect", "of": {"defect": "F on S's site", "site": ["S", "4c", 0, 0.7239, 0.25]}, "method": {"name": "HSE06 supercell at one k-point, with the atoms held where r²SCAN+rVV10 left them after a search in PBEsol, and corrected for its size", "program": "VASP 6.6.1, with our DFT code for the band gap and the permittivities, and pydefect 0.10.1 for the correction"}, "notes": ["Charges from +1 to −1 were calculated, in a supercell of 48 atoms whose images lie 10.1 Å apart. There, at one mean-value k-point, away from Γ, VASP relaxed twelve defect structures with PBEsol, and then, with r²SCAN+rVV10, the best at each charge that the defect held. A relaxation stops, often at its first step in the second functional, once it is predicted to gain under 4 meV more in the first or 8 meV in the second, and that gain is counted. One that runs out of steps may have up to 50 meV left. The size correction (after Kumagai and Oba) uses a static permittivity of 5.5 to 14.3 by axis. Of two sites it is on the one that is lowest at a charge of +1, by 0.68 eV in PBEsol. Its other charges were started only there, and on another site its levels may differ.", "VASP then ran HSE06 on three of the defect's structures and on the perfect cell, with the atoms held. Those are the states that were stable in r²SCAN or might become so, and the hybrid hasn't tested any other charge. The valence-band top is the perfect cell's highest level, moved by r²SCAN's step from its k-point to the true top, and the gap of 1.8 eV is HSE06's by our DFT code. These values leave out spin–orbit coupling, which hardly changes the ground state's gap.", "Only the nearest neighbours are listed, so longer bonds may be left out.", "The remaining notes are on the crystal's structure and ground state.", "The gap in r²SCAN+rVV10 is typically 20 to 30% too narrow, by our tests."], "caution": "Some of these results are doubtful; see the notes after them.", "values": {"host_band_gap_eV": 1.79, "stable_charges": [1, -1], "transition_levels": [{"charges": "+1/-1", "above_valence_band_eV": 1.44, "below_conduction_band_eV": 0.35}]}, "structure": {"cell": {"a": 5.1, "b": 18.193, "c": 3.596}, "sites": [["Hf", "4c", 0, 0.1742, 0.25], ["S", "4c", 0, 0.7239, 0.25], ["S", "8g", 0.2042, 0.9111, 0.25]], "relaxed_in": "r²SCAN+rVV10", "starting_structure": "a calculated one from the Alexandria database"}, "ground_state": {"method": "r²SCAN+rVV10", "program": "our DFT code", "energy_above_hull_meV_per_atom": 8, "magnetic_order": "none"}, "notes_on_the_results": {"notes": ["As the Fermi level rises through the gap, the defect's charge goes from +1 to −1. (+1/−1) lies 1.44 eV above the valence-band top and 0.35 eV below the conduction-band bottom. It takes more than one electron at once (negative U), and there the charge 0 lies 0.24 eV higher by a hydrogen-like estimate.", "Counting from the valence-band top, the study from r²SCAN+rVV10's energies, in the same gap, has (+1/−1) at 1.24 eV.", "At a charge of +1, it has 2 Hf at 2.20 Å, where S had 4 Hf at 2.58 to 2.71 Å (of which 2 Hf are now 3.09 Å away), and lies 0.5 Å off the site. At a charge of −1, it has 2 Hf at 2.16 Å, where S had 4 Hf at 2.58 to 2.71 Å (of which 2 Hf are now 3.18 Å away), and lies 0.6 Å off the site.", "At a charge of −1, HSE06 leaves a force of 0.7 eV/Å, net of any in the perfect cell, on an atom, so that state might gain up to some tenths of an eV by relaxing.", "The remaining notes are on the crystal's structure and ground state.", "The crystal lies 8 meV per atom above another structure of this formula, one from the Materials Project in space group P2_1/m."], "on_the_method": {"known_error": "Twenty donors' levels were 0.13 eV from measured ones on average, but the eight deeper than 0.1 eV were 0.3 off and the worst 1.2."}}, "run_times": {"this_property": ["Our DFT code, r²SCAN single point, 2 runs (8 atoms): 8 s (60 k-points) and 10 s (224 k-points) on 4 vCPUs (AMD EPYC).", "Our DFT code, r²SCAN single point with band energies, 2 runs (8 atoms, 60 k-points): 6 s (bands at 4 k-points) and 10 s (bands at 68 k-points) on 4 vCPUs (AMD EPYC).", "Our DFT code, HSE06 single point with band energies (8 atoms, 96 k-points, bands at 1 k-point): 47 s on 16 vCPUs (AMD EPYC).", "Our DFT code, r²SCAN single point with band energies (8 atoms, 140 k-points, bands at 4 k-points): 5 s on 4 vCPUs (AMD EPYC).", "Our DFT code, r²SCAN DFPT Γ-point phonons, permittivity and Born charges with their ground state (8 atoms, 140 k-points, 480-point k-mesh for the density and further k-points of its own for the field's response): 55 s on 16 vCPUs (AMD EPYC).", "pydefect, finite-size charge corrections, 13 runs: 2 to 3 s each on 4 vCPUs (AMD EPYC), summing to 35 s.", "Its runs, timed or not, include those on the perfect crystal, and the semilocal search for the defect's structures."]}}